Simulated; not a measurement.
{"formula": "V2RuRh3", "space_group": "P2/m", "property": "relaxed structure and formation energy", "method": {"name": "r²SCAN", "program": "dft", "known_error": "On magnetic metals in our tests, it missed measured formation enthalpies by 0.08 eV per atom and volumes by 2% on average. Its competing phases and elements may have used any of our builds. Put on one zero, their energies agreed within 0.13 meV per atom in nine of ten, but about one magnetic run in fifty ended in another state."}, "notes": ["A learned potential took the relaxation's first steps, and DFT finished it. No distortion of lower symmetry was looked for, except any that an order of spins or orbitals brings, so the crystal may be unstable against one.", "The hull is built from a list of measured and predicted phases of these elements, in the same method. Most of those were relaxed by a learned potential and then loosely by DFT, which in a few left the potential's cell as it was.", "In our tests the cohesive energies of 22 transition metals missed by 0.4 eV per atom on average, and a compound carries its elements' errors in proportion.", "The states at the Fermi level are averaged over about 0.1 eV.", "A label such as Rh1 counts that element's sites, in the structure's order.", "The formation energy is relative to bcc V, hcp Ru and fcc Rh.", "Our list of phases has no other structure of this formula, so none was compared."], "caution": "Some of these results are doubtful; see the notes after them.", "structure": {"cell": {"a": 4.649, "b": 2.692, "c": 6.616, "beta": 102.56}, "sites": [["V", "2m", 0.223, 0, 0.6682], ["Ru", "1a", 0, 0, 0], ["Rh", "1e", 0.5, 0.5, 0], ["Rh", "2n", 0.2685, 0.5, 0.3387]], "relaxed_in": "r²SCAN", "before_relaxation": {"source": "a calculated one from the Alexandria database", "space_group": "P2/m", "cell": {"a": 4.689, "b": 2.714, "c": 6.646, "beta": 101.98}, "sites": [["V", "2m", 0.2275, 0, 0.6737], ["Ru", "1a", 0, 0, 0], ["Rh", "1e", 0.5, 0.5, 0], ["Rh", "2n", 0.2653, 0.5, 0.343]]}}, "values": {"formation_energy_eV_per_atom": -0.324, "energy_above_hull_meV_per_atom": 68, "cohesive_energy_eV_per_atom": 5.65, "band_gap_eV": 0.0, "states_at_fermi_level_per_eV_per_atom": 0.78, "unenhanced_sommerfeld_coefficient_mJ_per_K2_per_mol_of_atoms": 1.84, "density_g_per_cm3": 10.51, "volume_Å3_per_atom": 13.47, "magnetic_order": "antiferromagnetic", "kind_of_order_is_decided_in_this_method": true, "net_moment_μB_per_formula_unit": 0.0, "dimensions_of_bonding": 3, "is_polar": false, "nearest_neighbours_Å": {"V–Rh": 2.61, "V–Ru": 2.62}, "neighbours": {"V": "8 Rh at 2.61 to 2.73 Å, 1 Ru at 2.62 Å and 3 V at 2.69 Å [anticuboctahedron]", "Ru": "2 V at 2.62 Å, 8 Rh (4 at 2.68 and 4 at 2.69 Å) and 2 Ru at 2.69 Å [cuboctahedron]", "Rh1": "4 V at 2.66 Å, 4 Ru at 2.69 Å and 4 Rh at 2.69 Å [cuboctahedron]", "Rh2": "6 V (2 at 2.61, 2 at 2.64 and 2 at 2.73 Å), 2 Ru at 2.68 Å and 4 Rh (1 at 2.68 and 3 at 2.69 Å) [anticuboctahedron]"}, "lowest_mixture_of_other_formulas": [{"formula": "VRh3", "space_group": "P6_3/mmc", "share_of_atoms": 0.667, "formation_energy_eV_per_atom": -0.424, "structure_is_from": "the Materials Project"}, {"formula": "V5Ru3", "space_group": "Cmmm", "share_of_atoms": 0.167, "formation_energy_eV_per_atom": -0.367, "structure_is_from": "Alexandria"}, {"formula": "V3Ru5", "space_group": "Pbam", "share_of_atoms": 0.167, "formation_energy_eV_per_atom": -0.29, "structure_is_by_analogy": true}], "energy_above_that_mixture_meV_per_atom": 68}, "notes_on_the_results": {"notes": ["The VRh₃ in the mixture lies 9 meV per atom below a measured form, which is in space group Pm-3m (COD 1523066).", "Only some starts reach its moments, and DFT often gives such a metal moments that the real one lacks, so this one's may not be real."]}, "run_times": {"relaxation_and_ground_state": ["The learned potential PET-OMat, first guess at the structure, which DFT may not use (6 atoms): 9 s on 4 vCPUs (AMD EPYC).", "r²SCAN single point, 21 runs (6 atoms): from 11 s (560 k-points, light settings) to 46 s (560 k-points, spin-polarised, light settings) on 4 vCPUs, summing to 8.9 min.", "r²SCAN single point, 16 runs (spin-polarised): from 11 s (12 atoms, 288 k-points, light settings) to 39 s (12 atoms, 576 k-points) on 16 vCPUs (AMD EPYC), summing to 4.6 min.", "r²SCAN relaxation, 6 runs: from 13 s (6 atoms, 1,080 k-points, 4 steps) to 50 s (12 atoms, 576 k-points, spin-polarised, 4 steps) on 16 vCPUs (AMD EPYC), summing to 3.2 min.", "r²SCAN single point with band energies (12 atoms, 576 k-points, bands at 391 k-points, spin-polarised): 72 s on 16 vCPUs (AMD EPYC).", "Together these used 3.0 vCPU-hours."]}}